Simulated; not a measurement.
{"formula": "CaMg14NiO16", "space_group": "Pmmm", "property": "altermagnetism and spin splitting", "method": {"name": "r²SCAN+U (U = 2.4 eV on Ni)", "program": "dft", "known_error": "Its classing of a given order agreed with a second analysis for all 137 antiferromagnets in our tests, so it is as sure as the calculated order and structure."}, "notes": ["The remaining notes are on the crystal's structure and ground state.", "In our tests on oxides of divalent Mn or Ni, the gap in r²SCAN with a U was mostly too narrow, by up to 1.8 eV.", "r²SCAN+U can choose the wrong magnetic order, or give one to a crystal that really has none."], "structure": {"cell": {"a": 4.269, "b": 8.483, "c": 8.49}, "sites": [["Ca", "1a", 0, 0, 0], ["Mg", "1c", 0, 0, 0.5], ["Mg", "1g", 0, 0.5, 0.5], ["Mg", "2o", 0.5, 0.2567, 0], ["Mg", "2p", 0.5, 0.251, 0.5], ["Mg", "2s", 0.5, 0, 0.2556], ["Mg", "2t", 0.5, 0.5, 0.2494], ["Mg", "4u", 0, 0.2538, 0.2529], ["Ni", "1e", 0, 0.5, 0], ["O", "1b", 0.5, 0, 0], ["O", "1d", 0.5, 0, 0.5], ["O", "1f", 0.5, 0.5, 0], ["O", "1h", 0.5, 0.5, 0.5], ["O", "2m", 0, 0.2627, 0], ["O", "2n", 0, 0.2528, 0.5], ["O", "2q", 0, 0, 0.2637], ["O", "2r", 0, 0.5, 0.2537], ["O", "4v", 0.5, 0.2504, 0.2496]], "relaxed_in": "r²SCAN+U (U = 2.4 eV on Ni)", "starting_structure": "a calculated one from the Materials Project"}, "values": {"is_altermagnet": false, "largest_spin_moment_within_a_sphere_μB": 1.66}, "ground_state": {"method": "r²SCAN+U", "program": "dft", "energy_above_hull_meV_per_atom": 37, "magnetic_order": "antiferromagnetic"}, "notes_on_the_results": {"notes": ["In the calculated order, spins are opposed in all of the Ni–Ni pairs at 4.27 Å. The real crystal's pattern can be another.", "It isn't an altermagnet, since a translation takes one spin's atoms to the other's, which makes the two spins' bands the same at every k-point. None of the orders that were searched is one."]}}